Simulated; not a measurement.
{"formula": "Y3MgCu2", "space_group": "P4/mmm", "property": "electric field gradients and quadrupole couplings", "method": {"name": "r²SCAN", "program": "dft", "known_error": "In our tests on 74 crystals, 83 quadrupole couplings of various elements lay typically 10% from the measured ones, and within 25% four times in five, though small ones can be far off."}, "caution": "Some of these results are doubtful; see the notes after them.", "structure": {"cell": {"a": 3.482, "c": 11.475}, "sites": [["Y", "1a", 0, 0, 0], ["Y", "2g", 0, 0, 0.2972], ["Mg", "1d", 0.5, 0.5, 0.5], ["Cu", "2h", 0.5, 0.5, 0.1555]], "relaxed_in": "r²SCAN", "starting_structure": "a calculated one from the Alexandria database"}, "values": {"sites": null}, "ground_state": {"method": "r²SCAN", "program": "dft", "energy_above_hull_meV_per_atom": 20, "magnetic_order": "none"}, "notes_on_the_results": {"notes": ["The gradients are for atoms at rest. Vzz is the tensor's principal value of largest size, in 10²¹ V/m², and η its asymmetry. C_Q is the size of eQVzz/h, for ⁶³Cu, which has spin 3/2 and Q = −220 mb (Stone, IAEA, INDC(NDS)-0833, 2021). A site's number counts its element's sites in the structure's order. None is given as a value, since a gradient at Cu didn't settle.", "The gradient at Cu didn't settle, since its Vzz of about +0.05 changes by 0.04 on a coarser mesh of k-points.", "Vzz at other sites: Y1 −1.02, Y2 −0.10, Mg −0.56.", "At another element's site that isn't called unsure, a coarser mesh of k-points may change the gradient by up to a quarter, or by 0.04 × 10²¹ V/m² where it is small."]}, "run_times": {"this_property": ["r²SCAN single point with electric field gradients (6 atoms, 2,890 k-points): 11 s on 16 vCPUs (AMD EPYC).", "r²SCAN single point with electric field gradients (6 atoms, 1,296 k-points): 23 s on 4 vCPUs (AMD EPYC).", "Together these used 4.5 vCPU-minutes."]}}